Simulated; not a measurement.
{"formula": "Na2ScPuS4", "space_group": "P2/m", "property": "band gap", "method": {"name": "HSE06, without phonons or spin–orbit coupling", "program": "dft", "known_error": "We have no test on such magnets, and in our tests on four magnetic dioxides of actinides HSE06 missed the measured gap by 0.3 eV on average."}, "notes": ["Whether the gap is direct is judged in the zone of the magnetic cell, which is twice as large as the crystal's primitive cell and folds its bands.", "Spin–orbit coupling, which is left out, splits a partly filled f shell, and may change this gap markedly.", "The remaining notes are on the crystal's structure and ground state.", "A partly filled 5f shell has several states in r²SCAN, and a calculation can end in one that is up to 0.1 eV per atom above the lowest, with another gap and another ranking of the magnetic orders.", "r²SCAN puts the filled 5f levels of plutonium too high and the empty ones too low, so the real gap may be much wider than r²SCAN's.", "r²SCAN can choose the wrong magnetic order, or give one to a crystal that really has none."], "caution": "The crystal's structure or ground state is in some doubt; see the notes after the results.", "values": {"band_gap_eV": 2.19, "gap_type": "indirect, but nearly direct", "least_direct_gap_eV": 2.21, "band_gap_with_spin_orbit_eV": null}, "structure": {"cell": {"a": 6.84, "b": 3.914, "c": 6.952, "beta": 108.86}, "sites": [["Na", "1a", 0, 0, 0], ["Na", "1e", 0.5, 0.5, 0], ["Sc", "1f", 0, 0.5, 0.5], ["Pu", "1g", 0.5, 0, 0.5], ["S", "2m", 0.2253, 0, 0.7199], ["S", "2n", 0.2395, 0.5, 0.2727]], "relaxed_in": "r²SCAN", "starting_structure": "a calculated one from the Alexandria database"}, "ground_state": {"method": "r²SCAN", "program": "dft", "energy_above_hull_meV_per_atom": 22, "band_gap_eV": 0.85, "band_gap_with_spin_orbit_eV": 0.73, "magnetic_order": "antiferromagnetic"}, "notes_on_the_results": {"notes": ["HSE06 with spin–orbit coupling isn't set up here for magnets. The change that the coupling makes in r²SCAN would leave a gap of 2.08 eV, but what it does to this partly filled shell there needn't hold in HSE06.", "The remaining notes are on the crystal's structure and ground state.", "The ground state's moments on plutonium are the spins alone, without the orbital moments that spin–orbit coupling brings. The real moments on plutonium, and their order, may be quite different, or they may vanish."]}, "run_times": {"this_property": ["HSE06 single point with band energies, 2 runs (16 atoms, 24 k-points, bands at 6 k-points, spin-polarised): 6.3 to 7.3 min each on 16 vCPUs (Intel Xeon).", "PBEsol+U single point, 2 runs (16 atoms, 9 k-points, spin-polarised): 11 to 36 s each on 4 vCPUs (Intel Xeon).", "PBEsol+U search for the lowest filling of the orbitals (16 atoms, 9 k-points, spin-polarised, light settings): 88 s on 4 vCPUs (Intel Xeon).", "Together these used 3.8 vCPU-hours."]}}